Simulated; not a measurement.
{"formula": "Mn3Al10", "space_group": "P6_3/mmc", "property": "phonon spectrum", "method": {"name": "harmonic phonons by finite displacements in r²SCAN", "program": "The DFT code for the forces and phonopy 4.13 for the interpolation, with our own scripts for the force constants and sums", "known_error": "In our tests on crystals that r²SCAN makes magnetic metals, the highest optical frequency at Γ, without any longitudinal shift, was typically 4% from the measured one and at worst 19% (12 crystals), but it gave a stable ferromagnet (hcp Co) a large imaginary mode in two programs."}, "notes": ["The force constants are from frozen waves at 4 distinct wavevectors, on a superlattice that is at least 15 Å across.", "The electrons are smeared by 0.15 eV, which weakens any anomaly that comes from the Fermi surface.", "The sums over the modes are given whether or not the crystal survives to each temperature, and leave out anharmonicity, thermal expansion, the electrons' part and the spins' part.", "The k-points can move a metal's low modes far: in our tests a denser mesh raised one by half in one metal, and made a large imaginary one real in another.", "An instability that the Fermi surface causes between the calculated wavevectors could be missed, as could a weak one to a uniform strain.", "The Debye temperature is that of a Debye spectrum with the same mean frequency, and can lie far from the usual one, which rests on the sound waves.", "The dispersion's lines are in the reciprocal axes of the conventional cell, and run from Γ up to the wave that doubles the primitive cell. A point with * is interpolated, which is least sure for the lowest branches, and can make a real mode imaginary.", "The remaining notes are on the crystal's structure and ground state.", "r²SCAN can give a metal moments that are too large, or that the real one lacks, and can choose the wrong order."], "structure": {"cell": {"a": 7.517, "c": 7.863}, "sites": [["Mn", "6h", 0.1173, 0.2346, 0.25], ["Al", "2a", 0, 0, 0], ["Al", "6h", 0.4574, 0.9148, 0.25], ["Al", "12k", 0.2041, 0.4082, 0.5632]], "relaxed_in": "r²SCAN", "starting_structure": "a calculated one from the Materials Project"}, "values": {"has_imaginary_modes": false, "highest_frequency_cm-1": 436, "optical_frequencies_at_gamma_cm-1": [142, 142, 150, 150, 156, 156, 166, 174, 178, 178, 185, 188, 189, 189, 192, 193, 193, 194, 202, 202, 206, 206, 212, 212, 220, 220, 225, 227, 229, 229, 229, 238, 238, 239, 239, 242, 242, 244, 244, 252, 252, 256, 257, 258, 258, 261, 265, 269, 272, 272, 279, 281, 281, 284, 287, 288, 288, 291, 291, 295, 302, 305, 324, 351, 351, 359, 359, 383, 389, 404, 404, 407, 407, 424, 430], "frequencies_at_zone_boundary_cm-1": {"A": [86, 86, 86, 86, 133, 133, 158, 158, 158, 158, 181, 181, 190, 190, 190, 190, 191, 191, 192, 192, 201, 201, 201, 201, 205, 205, 205, 205, 216, 216, 227, 227, 227, 227, 234, 234, 234, 234, 244, 244, 244, 244, 248, 248, 248, 248, 262, 262, 269, 269, 273, 273, 279, 279, 282, 282, 282, 282, 288, 288, 288, 288, 295, 295, 316, 316, 358, 358, 358, 358, 387, 387, 405, 405, 405, 405, 429, 429], "M": [92, 96, 116, 121, 142, 152, 156, 157, 162, 164, 165, 167, 168, 176, 180, 186, 190, 191, 197, 200, 202, 202, 204, 209, 212, 214, 216, 218, 219, 220, 224, 225, 227, 229, 231, 233, 236, 240, 241, 241, 244, 245, 248, 248, 255, 257, 257, 258, 261, 262, 262, 269, 271, 272, 275, 278, 279, 284, 285, 287, 293, 294, 296, 298, 320, 321, 353, 361, 366, 367, 387, 387, 398, 406, 409, 409, 425, 436], "L": [120, 120, 126, 126, 136, 136, 136, 136, 161, 161, 177, 177, 180, 180, 185, 185, 191, 191, 200, 200, 200, 200, 212, 212, 213, 213, 217, 217, 222, 222, 225, 225, 228, 228, 231, 231, 233, 233, 239, 239, 241, 241, 242, 242, 248, 248, 250, 250, 259, 259, 265, 265, 271, 271, 275, 275, 286, 286, 289, 289, 297, 297, 298, 298, 323, 323, 360, 360, 368, 368, 386, 386, 403, 403, 409, 409, 433, 433]}, "dispersion_cm-1": {"(ζ, 0, 0)": {"ζ = 0": [0, 0, 0, 142, 142, 150, 150, 157, 157, 166, 174, 178, 178, 185, 188, 189, 189, 192, 193, 193, 194, 202, 202, 206, 206, 212, 212, 221, 221, 225, 227, 229, 229, 229, 238, 238, 239, 239, 242, 242, 244, 244, 252, 252, 256, 257, 258, 258, 261, 265, 269, 272, 272, 279, 281, 281, 284, 287, 288, 288, 291, 291, 295, 302, 305, 324, 351, 351, 359, 359, 383, 389, 404, 404, 407, 407, 424, 430], "ζ = 1/4*": [54, 56, 94, 140, 145, 146, 152, 155, 156, 159, 162, 167, 174, 176, 190, 192, 193, 194, 200, 201, 202, 203, 205, 208, 210, 212, 213, 216, 216, 220, 222, 226, 227, 229, 234, 239, 239, 241, 243, 244, 244, 244, 252, 255, 255, 256, 257, 258, 259, 261, 262, 272, 273, 274, 277, 282, 283, 284, 287, 288, 290, 291, 292, 295, 315, 323, 352, 360, 361, 363, 385, 388, 403, 406, 406, 408, 425, 433], "ζ = 1/2": [92, 96, 116, 121, 142, 152, 156, 157, 162, 164, 165, 167, 168, 176, 180, 186, 190, 191, 197, 200, 202, 202, 204, 209, 212, 214, 216, 218, 219, 220, 224, 225, 227, 229, 231, 233, 236, 240, 241, 241, 244, 245, 248, 248, 255, 257, 257, 258, 261, 262, 262, 269, 271, 272, 275, 278, 279, 284, 285, 287, 293, 294, 296, 298, 320, 321, 353, 361, 366, 367, 387, 387, 398, 406, 409, 409, 425, 436]}, "(ζ, ζ, 0)": {"ζ = 0": [0, 0, 0, 142, 142, 150, 150, 157, 157, 166, 174, 178, 178, 185, 188, 189, 189, 192, 193, 193, 194, 202, 202, 206, 206, 212, 212, 221, 221, 225, 227, 229, 229, 229, 238, 238, 239, 239, 242, 242, 244, 244, 252, 252, 256, 257, 258, 258, 261, 265, 269, 272, 272, 279, 281, 281, 284, 287, 288, 288, 291, 291, 295, 302, 305, 324, 351, 351, 359, 359, 383, 389, 404, 404, 407, 407, 424, 430], "ζ = 1/3*": [102, 119, 123, 123, 124, 124, 156, 156, 156, 169, 169, 172, 172, 187, 187, 190, 190, 198, 201, 201, 202, 202, 203, 203, 209, 210, 213, 213, 221, 221, 224, 226, 228, 228, 234, 234, 235, 242, 243, 243, 243, 243, 243, 250, 250, 250, 253, 256, 256, 265, 265, 271, 273, 274, 274, 276, 277, 277, 288, 288, 291, 291, 295, 307, 321, 321, 361, 361, 364, 364, 387, 387, 395, 408, 410, 410, 425, 436], "ζ = 1/2": [92, 96, 116, 121, 142, 152, 156, 157, 162, 164, 165, 167, 168, 176, 180, 186, 190, 191, 197, 200, 202, 202, 204, 209, 212, 214, 216, 218, 219, 220, 224, 225, 227, 229, 231, 233, 236, 240, 241, 241, 244, 245, 248, 248, 255, 257, 257, 258, 261, 262, 262, 269, 271, 272, 275, 278, 279, 284, 285, 287, 293, 294, 296, 298, 320, 321, 353, 361, 366, 367, 387, 387, 398, 406, 409, 409, 425, 436]}, "(0, 0, ζ)": {"ζ = 0": [0, 0, 0, 142, 142, 150, 150, 157, 157, 166, 174, 178, 178, 185, 188, 189, 189, 192, 193, 193, 194, 202, 202, 206, 206, 212, 212, 221, 221, 225, 227, 229, 229, 229, 238, 238, 239, 239, 242, 242, 244, 244, 252, 252, 256, 257, 258, 258, 261, 265, 269, 272, 272, 279, 281, 281, 284, 287, 288, 288, 291, 291, 295, 302, 305, 324, 351, 351, 359, 359, 383, 389, 404, 404, 407, 407, 424, 430], "ζ = 1/4*": [45, 45, 69, 120, 120, 156, 156, 157, 157, 172, 176, 181, 184, 188, 188, 188, 188, 192, 193, 196, 196, 197, 197, 202, 205, 205, 215, 215, 219, 219, 223, 228, 229, 229, 234, 234, 237, 237, 244, 244, 245, 245, 249, 249, 252, 252, 258, 261, 262, 267, 271, 277, 277, 277, 282, 282, 283, 285, 287, 287, 290, 290, 295, 295, 309, 322, 354, 354, 360, 360, 385, 388, 404, 404, 406, 406, 426, 430], "ζ = 1/2": [86, 86, 86, 86, 133, 133, 158, 158, 158, 158, 181, 181, 190, 190, 190, 190, 191, 191, 192, 192, 201, 201, 201, 201, 205, 205, 205, 205, 216, 216, 227, 227, 227, 227, 234, 234, 234, 234, 244, 244, 244, 244, 248, 248, 248, 248, 262, 262, 269, 269, 273, 273, 279, 279, 282, 282, 282, 282, 288, 288, 288, 288, 295, 295, 316, 316, 358, 358, 358, 358, 387, 387, 405, 405, 405, 405, 429, 429]}}, "density_of_states": {"bin_width_cm-1": 25, "percent_of_modes": [0, 0, 1, 1, 2, 4, 7, 9, 16, 16, 12, 12, 3, 0, 5, 3, 5, 2]}, "mean_frequency_cm-1": 249, "mean_frequency_by_element_cm-1": {"Mn": 231, "Al": 255}, "debye_temperature_of_the_mean_frequency_K": 478, "widest_gap_cm-1": 27, "branch_groups": [{"branches": 66, "range_cm-1": [0, 324], "kinetic_energy_percent": {"Al": 75, "Mn": 25}}, {"branches": 4, "range_cm-1": [351, 368], "kinetic_energy_percent": {"Al": 92}}, {"branches": 2, "range_cm-1": [383, 389], "kinetic_energy_percent": {"Al": 89, "Mn": 11}}, {"branches": 4, "range_cm-1": [395, 410], "kinetic_energy_percent": {"Al": 85, "Mn": 15}}, {"branches": 2, "range_cm-1": [424, 436], "kinetic_energy_percent": {"Al": 79, "Mn": 21}}], "zero_point_energy_meV_per_atom": 46.3, "vibrational_free_energy_meV_per_atom": {"50 K": 46, "100 K": 45, "200 K": 35, "298 K": 15, "600 K": -86, "1000 K": -278}, "vibrational_entropy_J_per_K_mol_atoms": {"50 K": 0.7, "100 K": 4.7, "200 K": 15.0, "298 K": 23.3, "600 K": 39.6, "1000 K": 52.0}, "isochoric_heat_capacity_J_per_K_mol_atoms": {"50 K": 2.3, "100 K": 10.2, "200 K": 19.1, "298 K": 22.0, "600 K": 24.1, "1000 K": 24.7}, "isochoric_specific_heat_at_298_K_J_per_g_K": 0.657, "mean_on_site_force_constant_N_per_m": {"Mn": 188, "Al": 113}, "rms_displacement_along_one_axis_at_298_K_Å": {"Mn": 0.064, "Al": 0.081}, "rms_displacement_along_one_axis_at_0_K_Å": {"Mn": 0.039, "Al": 0.053}, "rms_displacement_by_axis_at_298_K_Å": {"Mn": {"c": 0.063, "perpendicular to c": 0.064}, "Al": {"c": 0.087, "perpendicular to c": 0.078}}}, "ground_state": {"method": "r²SCAN", "program": "dft", "energy_above_hull_meV_per_atom": 0, "magnetic_order": "antiferromagnetic"}, "notes_on_the_results": {"notes": ["The zone's boundary is listed only where a wave doubles the cell. The softest mode there has 61% of its kinetic energy on Al and 39% on Mn, and moves the atoms mostly perpendicular to c.", "The forces are those of its calculated antiferromagnetic order at 0 K."]}, "run_times": {"this_property": ["r²SCAN single point, 40 runs (spin-polarised): from 29 s (26 atoms, 6×6×6 k-mesh) to 15 min (52 atoms, 108 k-points) on 16 vCPUs, summing to 4.4 h.", "phonopy, phonon spectrum and thermal properties from given force constants (26 atoms): 3 s on 4 vCPUs (AMD EPYC).", "phonopy, phonon density of states from given force constants (26 atoms): 2 s on 4 vCPUs (AMD EPYC).", "phonopy, phonon dispersion from given force constants (26 atoms): 2 s on 4 vCPUs (AMD EPYC).", "Together these used 70 vCPU-hours."]}}